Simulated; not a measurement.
{"formula": "SrPtSeO6", "space_group": "P312", "property": "Bader charges", "method": {"name": "r²SCAN, with Bader's analysis of the density", "program": "our DFT code", "known_error": "In our tests on over 100 crystals, our DFT code's and VASP's mean charges of an element differed by 0.01 e in the median, and by about 0.3 e at most, in perchlorates, where our DFT code's match a calculation with all the electrons."}, "notes": ["A Bader charge is not an oxidation state: in a salt it's usually smaller, and in an alloy it also counts how the atoms share the space.", "Our own script averages the atoms' charges, and gives any maximum of the density on a bond between two like atoms of a non-metal or metalloid to those atoms.", "The values leave out spin–orbit coupling.", "The remaining notes are on the crystal's structure and ground state.", "In our tests on compounds of Rh, Ir, Pd, Pt or Au with oxygen or a halogen, the gap in r²SCAN was typically 30 to 50% narrower than HSE06's, which may itself be too wide.", "With spin–orbit coupling a gap in r²SCAN is usually too narrow, so it needn't be nearer the real one than the gap without."], "values": {"mean_charges_e": {"Sr": 1.72, "Pt": 1.66, "Se": 2.81, "O": -1.03}, "mean_basin_volumes_Å3": {"Sr": 17.6, "Pt": 12.9, "Se": 6.5, "O": 13.8}}, "structure": {"cell": {"a": 5.064, "c": 5.388}, "sites": [["Sr", "1a", 0, 0, 0], ["Pt", "1d", "1/3", "2/3", 0.5], ["Se", "1f", "2/3", "1/3", 0.5], ["O", "6l", 0.3828, 0.0269, 0.6921]], "relaxed_in": "r²SCAN", "starting_structure": "a calculated one from the Alexandria database"}, "ground_state": {"method": "r²SCAN", "program": "our DFT code", "energy_above_hull_meV_per_atom": 94, "magnetic_order": "none"}, "run_times": {"this_property": ["Our DFT code, r²SCAN single point with Bader charges (9 atoms, 448 k-points): 24 s on 4 vCPUs (AMD EPYC)."]}}